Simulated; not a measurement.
{"formula": "LaRu2Sb2", "space_group": "P4/nmm", "property": "Bader charges", "method": {"name": "r²SCAN, with Bader's analysis of the density", "program": "our DFT code", "known_error": "In our tests on over 100 crystals, our DFT code's and VASP's mean charges of an element differed by 0.01 e in the median, and by about 0.3 e at most, in perchlorates, where our DFT code's match a calculation with all the electrons."}, "notes": ["Sites are numbered by element in the order of the structure's list, and are given only where an element's atoms differ by 0.05 e or more.", "A Bader charge is not an oxidation state: in a salt it's usually smaller, and in an alloy it also counts how the atoms share the space.", "Our own script averages the atoms' charges, and gives any maximum of the density on a bond between two like atoms of a non-metal or metalloid to those atoms.", "Electrons between the atoms, as in an electride, count as an atom's unless the density has a maximum there.", "The values leave out spin–orbit coupling."], "values": {"mean_charges_e": {"La": 1.58, "Ru": -0.75, "Sb": -0.04}, "charges_of_unlike_sites_e": {"Ru1": -0.62, "Ru2": -0.89, "Sb1": 0.01, "Sb2": -0.09}, "mean_basin_volumes_Å3": {"La": 22.1, "Ru": 21.0, "Sb": 22.0}}, "structure": {"origin_choice": 2, "cell": {"a": 4.569, "c": 10.368}, "sites": [["La", "2c", 0.25, 0.25, 0.2491], ["Ru", "2a", 0.75, 0.25, 0], ["Ru", "2c", 0.25, 0.25, 0.624], ["Sb", "2b", 0.75, 0.25, 0.5], ["Sb", "2c", 0.25, 0.25, 0.8732]], "relaxed_in": "r²SCAN", "starting_structure": "a calculated one from the Open Quantum Materials Database"}, "ground_state": {"method": "r²SCAN", "program": "our DFT code", "energy_above_hull_meV_per_atom": 93, "magnetic_order": "none"}, "run_times": {"this_property": ["Our DFT code, r²SCAN single point with Bader charges (10 atoms, 432 k-points): 28 s on 4 vCPUs (AMD EPYC)."]}}